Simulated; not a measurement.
{"formula": "Nd2Mn3Sb4S12", "space_group": "P-1", "property": "a calculation that gave no result", "of": {"calculation": "the electrons' response", "settings": {"functional": "hse06"}}, "method": {"name": "the electrons' response in HSE06, for the crystal as relaxed in r²SCAN", "program": "our DFT code"}, "notes": ["The remaining notes are on the crystal's structure and ground state.", "Nd is calculated as trivalent, with its 4f electrons held in the core, so their moment and levels are left out. Its PAW file is pslibrary's, regenerated with an added f projector that was set by agreement with VASP.", "The ground state's values with spin–orbit coupling are our DFT code's without it, plus the changes that VASP finds in r²SCAN, since our DFT code can't add it with our PAW files that hold 4f electrons in the core.", "r²SCAN can choose the wrong magnetic order, or give one to a crystal that really has none."], "caution": "The crystal's structure or ground state is in some doubt; see the notes after the results.", "structure": {"cell": {"a": 3.906, "b": 10.227, "c": 12.167, "alpha": 93.58, "beta": 98.3, "gamma": 100.84}, "sites": [["Nd", "2i", 0.1168, 0.3446, 0.8614], ["Mn", "1a", 0, 0, 0], ["Mn", "2i", 0.2267, 0.9947, 0.3827], ["Sb", "2i", 0.273, 0.7365, 0.82], ["Sb", "2i", 0.4855, 0.6652, 0.4488], ["S", "2i", 0.0912, 0.4717, 0.6505], ["S", "2i", 0.1369, 0.0849, 0.1966], ["S", "2i", 0.1856, 0.8626, 0.5441], ["S", "2i", 0.265, 0.4405, 0.103], ["S", "2i", 0.4148, 0.821, 0.0231], ["S", "2i", 0.4834, 0.1956, 0.7101]], "relaxed_in": "r²SCAN", "starting_structure": "a measured one from the Crystallography Open Database"}, "ground_state": {"method": "r²SCAN", "program": "our DFT code", "energy_above_hull_meV_per_atom": 10, "magnetic_order_without_4f_moments": "antiferromagnetic"}, "notes_on_the_results": {"notes": ["It was stopped before it finished.", "The remaining notes are on the crystal's structure and ground state.", "The crystal's relaxation began in space group C2/m with 21 atoms in the primitive cell, and didn't keep that symmetry.", "Without a U, the gap in r²SCAN of a compound with moments on an open d shell can be several times too narrow."]}, "run_times": {"this_calculation": ["Our DFT code, HSE06 single point (42 atoms, 12 k-points, spin-polarised): 58 min on 16 vCPUs (AMD EPYC).", "Our DFT code, HSE06 DFPT permittivity and Born charges with their ground state, unfinished (42 atoms, 12 k-points, spin-polarised): 16 h on 32 vCPUs (Intel Xeon).", "Together these used 514 vCPU-hours."]}}